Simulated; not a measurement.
{"property": "core-level binding energies and their shifts (XPS)", "surface": "bare Cu(111)", "species": "What this step leaves on the surface.", "step": "Dissociative adsorption, on bare Cu(111): AlMe₂(OiPr) monomer dissociates at its bond to Me", "equation": "AlMe₂(OiPr) → AlMe(OiPr)* + Me*", "notation": "A star marks what is bound to the surface. Me is methyl and OiPr is isopropoxo. AlMe₂(OiPr) arrives as a monomer. Such compounds can form dimers or chains, and the energies leave out what it takes to part those.", "molecules": ["AlMe₂(OiPr), isopropoxodimethylaluminium (DMAI)"], "structure_from": "r²SCAN+rVV10 in our DFT code relaxed it, after a search with a learned potential. In that functional the step's energy is -1.48 eV, where a negative one is downhill. That doesn't show that the step occurs, and the product may have lower forms.", "series": ["Core levels after a step on several surfaces: AlMe₂(OiPr) monomer dissociates at its bond to Me, changing the surface", "Core levels after a step on bare Cu(111): a precursor of Al dissociates at its bond to Me, changing the rest of the precursor"], "slab": "The slab was cut from the bulk crystal, with 4 atomic layers. The lowest 2 are held at the bulk's places. Here its cell has 64 Cu, Al, 5 C, 13 H and O in all, on 0.88 nm², which makes 1.14 of the added species per nm².", "definition": "A binding energy is the energy that takes one electron out of that atom's core shell, with the other electrons relaxed and the nuclei held, as in the main line of an X-ray photoelectron spectrum (XPS). It counts from the Fermi level. For a shift from a gas, the clean face's work function is added. A shift is this line less the other, so that a positive one is a higher binding energy. Its initial-state part is the change in the depth of the shell's Kohn–Sham level without a hole, and its final-state part is the rest, which is negative where the hole is better screened. Satellites, multiplets and vibrations are left out.", "method": "Plane-wave PAW DFT in VASP 6.6.1, in r²SCAN, RPBE and PBEsol, all on that one structure, with a cutoff of 450 eV, real-space projectors, Gaussian smearing of 0.15 eV, a shifted 4×4 mesh, and the Coulomb kernel cut off across the vacuum. The PAW files are Cu, Al_GW, C, H and O. Each energy is the difference of two self-consistent total energies, with and without the hole (ΔSCF). The hole is spherical and has no spin, and the rest of the core is frozen. The runs have no spin. The electron goes to the Fermi level. Our own classical correction, for a charge and its mirror image with the calculated dipole, takes out the repulsion of the hole's periodic images. Charges are Bader's, from critic2, and count the hole's own. They're only a rough guide to a shift, since a hole makes its atom's basin swell, and the border between two atoms of one element moves easily. So a species' gain of Bader electrons overstates what the hole draws from the slab, most of all where its atom is bonded to the surface. A bond here is a distance within about 0.4 Å of the sum of two covalent radii. For H that is 0.3 Å, so a line's fragment may be named without an H that bridges to the surface.", "scale": "The calculation gives only differences, so each functional is made to match one measured line of each element, which no shift depends on: Al 2p3/2 at 72.7 eV from the Fermi level in aluminium (as given by Preobrajenski et al., 2021); O 1s at 539.9 eV in H2O gas (as given by Ozaki et al., 2016); C 1s at 290.84 eV in CH4 gas (as given by Wang and Chong, 2025); Cu 2p3/2 at 932.7 eV from the Fermi level in copper (as given by the X-Ray Data Booklet).", "known_errors": "Our lab check was on faces of metals, clean and with atoms or small molecules. r²SCAN missed 19 measured shifts of the substrate's own top atoms by 0.07 eV on average, or 20% of their mean size (RPBE by 0.06 eV and PBEsol by 0.06 eV), and by 0.1 at most, and had the right sign in 15 of the 15 of 0.2 eV or more. It missed 34 binding energies by 0.20 eV on average, or 0.05% (RPBE by 0.26 eV and PBEsol by 0.27 eV), and by 0.7 at most. In a change of those from one species or surface to another it missed by 0.29 eV, or 23% of the changes' mean size. That met our own marks. It had no case like this one, with such a species on this sort of substrate, so these values' errors may be larger. The scale of Al is set in a metallic crystal, and carries over to other materials less well. On such scales r²SCAN's binding energies of gases were off from measurements by -0.1 to +0.1 eV for Sn, -1.2 to -0.3 eV for Ti, -1.1 to -0.3 eV for Cr, +0.3 to +0.4 eV for Fe and +0.2 to +0.9 eV for Co (at most 0.3%), and no other element was tested. A distance between such a line and another element's has that error too, and shifts between like compounds should be surer. On the molecules by which we chose the PAW files, r²SCAN's shifts differed on average from those of all-electron PySCF, whose whole core relaxes, by 0.15 eV for Al (6%; 6 molecules; 0.09 eV in the final-state part alone), 0.03 eV for O (2%; 8 molecules; 0.05 eV in the final-state part alone), 0.05 eV for C (1%; 10 molecules; 0.03 eV in the final-state part alone) and 0.09 eV for Cu (16%; 3 molecules; 0.10 eV in the final-state part alone). In tests on Al, Cu or Ru, a line moved by 0.02 eV on average and 0.07 at most with the holes twice as far apart, at the same coverage (6 holes, in PBEsol); by 0.01 eV on average and 0.02 at most with a finer k-mesh (6 holes, in PBEsol); by 0.04 eV on average and 0.14 at most with a cutoff of 600 eV and exact projectors (6 holes, in r²SCAN). At the top of a tall species the holes' distance moved one by 0.11 eV. No thicker slab of a metal was tested. No shift of a surface species from a free molecule was checked against measurements, and such a one also has the error of the face's vacuum level. The lines are for this coverage, and include the field of the species in the other cells. In three PBEsol tests outside metals, a quarter of the coverage moved a line by 0.14 to 0.37 eV, or 14 to 27% of the species' change to the vacuum level. A line also depends on its structure: bonds 0.02 Å shorter moved one molecule's Hf 4f by 0.22 eV.", "substrate": {"about": "Its own lines are of a hole in a supercell of 64 atoms of the bulk crystal, at the slab's calculated lattice. The scales' crystals have lattices of their own, so even a pure metal's line can differ a little from the one that sets its scale.", "binding_energy_eV": {"Cu 2p3/2": {"r²SCAN": 932.8, "RPBE": 932.81, "PBEsol": 932.81}}, "clean_face's_work_function_eV": {"r²SCAN": 4.85, "RPBE": 4.61, "PBEsol": 4.92}, "work_function_with_the_species_in_r²SCAN_eV": 3.91}, "lines": [{"line": "Al 2p3/2", "atom": "Al1", "which_is": "Al in C4H10AlO, bonded to O and C, and to 3 Cu of the surface", "atoms_like_it_with_itself": 1, "bond_lengths_ang": {"O": [1.77], "C": [1.95], "surface Cu": [2.43, 2.46, 2.92]}, "height_over_the_clean_face's_outermost_heavy_atom_ang": 2.0, "binding_energy_eV": {"r²SCAN": 72.84, "RPBE": 72.89, "PBEsol": 72.87}, "shifts": [{"from": "free AlMe2(OiPr)'s Al bonded to O and 2 C", "eV": {"r²SCAN": -1.75, "RPBE": -1.85, "PBEsol": -1.59}, "initial-state_part_in_r²SCAN_eV": 1.38, "final-state_part_in_r²SCAN_eV": -3.13}], "in_r²SCAN": {"bader_charge_without_and_with_the_hole_e": [2.04, 1.38], "species'_gain_of_bader_electrons_with_the_hole": 1.48, "correction_for_the_hole's_images_already_included_eV": -0.01}}, {"line": "O 1s", "atom": "O2", "which_is": "O in C4H10AlO, bonded to C and Al, and to Cu of the surface", "atoms_like_it_with_itself": 1, "bond_lengths_ang": {"C": [1.44], "Al": [1.77], "surface Cu": [2.15]}, "height_over_the_clean_face's_outermost_heavy_atom_ang": 2.3, "binding_energy_eV": {"r²SCAN": 531.05, "RPBE": 531.05, "PBEsol": 531.18}, "shifts": [{"from": "free AlMe2(OiPr)'s O bonded to C and Al", "eV": {"r²SCAN": -0.89, "RPBE": -1.04, "PBEsol": -0.82}, "initial-state_part_in_r²SCAN_eV": 1.69, "final-state_part_in_r²SCAN_eV": -2.58}], "in_r²SCAN": {"bader_charge_without_and_with_the_hole_e": [-1.35, -0.81], "species'_gain_of_bader_electrons_with_the_hole": 0.55, "correction_for_the_hole's_images_already_included_eV": -0.05}}, {"line": "C 1s", "atom": "C3", "which_is": "C in CH3, bonded to 3 H, and to 3 Cu of the surface", "atoms_like_it_with_itself": 1, "bond_lengths_ang": {"H": [1.1, 1.1, 1.1], "surface Cu": [2.2, 2.21, 2.21]}, "height_over_the_clean_face's_outermost_heavy_atom_ang": 1.7, "binding_energy_eV": {"r²SCAN": 283.67, "RPBE": 283.77, "PBEsol": 283.81}, "shifts": [{"from": "free AlMe2(OiPr)'s C bonded to 3 H and Al", "eV": {"r²SCAN": -1.05, "RPBE": -1.18, "PBEsol": -0.94}, "initial-state_part_in_r²SCAN_eV": 2.19, "final-state_part_in_r²SCAN_eV": -3.24}], "in_r²SCAN": {"bader_charge_without_and_with_the_hole_e": [-0.36, -1.22], "species'_gain_of_bader_electrons_with_the_hole": 0.65, "correction_for_the_hole's_images_already_included_eV": -0.01}}, {"line": "C 1s", "atom": "C4", "which_is": "C in C4H10AlO, bonded to H, O and 2 C", "atoms_like_it_with_itself": 1, "bond_lengths_ang": {"H": [1.1], "O": [1.44], "C": [1.51, 1.52]}, "height_over_the_clean_face's_outermost_heavy_atom_ang": 3.4, "binding_energy_eV": {"r²SCAN": 286.38, "RPBE": 286.35, "PBEsol": 286.36}, "shifts": [{"from": "free AlMe2(OiPr)'s C bonded to H, O and 2 C", "eV": {"r²SCAN": -0.66, "RPBE": -0.83, "PBEsol": -0.66}, "initial-state_part_in_r²SCAN_eV": 1.21, "final-state_part_in_r²SCAN_eV": -1.87}], "in_r²SCAN": {"bader_charge_without_and_with_the_hole_e": [0.55, -0.56], "species'_gain_of_bader_electrons_with_the_hole": 0.53, "correction_for_the_hole's_images_already_included_eV": -0.13}}, {"line": "C 1s", "atom": "C5", "which_is": "C in C4H10AlO, bonded to 3 H and Al", "atoms_like_it_with_itself": 1, "bond_lengths_ang": {"H": [1.09, 1.09, 1.09], "Al": [1.95]}, "height_over_the_clean_face's_outermost_heavy_atom_ang": 3.7, "doubt": "With a hole in every cell the work function is under 2 eV, so the species probably draws too many electrons. In one such test, putting the holes twice as far apart cut those by 30%, and the line by 0.11 eV.", "binding_energy_eV": {"r²SCAN": 283.65, "RPBE": 283.73, "PBEsol": 283.72}, "shifts": [{"from": "free AlMe2(OiPr)'s C bonded to 3 H and Al", "eV": {"r²SCAN": -1.08, "RPBE": -1.23, "PBEsol": -1.03}, "initial-state_part_in_r²SCAN_eV": 0.86, "final-state_part_in_r²SCAN_eV": -1.94}], "in_r²SCAN": {"bader_charge_without_and_with_the_hole_e": [-0.75, -1.36], "species'_gain_of_bader_electrons_with_the_hole": 0.7, "correction_for_the_hole's_images_already_included_eV": -0.16}}, {"line": "C 1s", "atom": "C6", "which_is": "C in C4H10AlO, bonded to 3 H and C", "atoms_like_it_with_itself": 2, "bond_lengths_ang": {"H": [1.09, 1.09, 1.1], "C": [1.51]}, "height_over_the_clean_face's_outermost_heavy_atom_ang": 3.4, "binding_energy_eV": {"r²SCAN": 284.66, "RPBE": 284.7, "PBEsol": 284.61}, "shifts": [{"from": "free AlMe2(OiPr)'s C bonded to 3 H and C", "eV": {"r²SCAN": -0.78, "RPBE": -0.94, "PBEsol": -0.79}, "initial-state_part_in_r²SCAN_eV": 1.11, "final-state_part_in_r²SCAN_eV": -1.89}], "in_r²SCAN": {"bader_charge_without_and_with_the_hole_e": [-0.02, -1.13], "species'_gain_of_bader_electrons_with_the_hole": 0.47, "range_of_the_like_atoms'_initial-state_shifts_from_this_one_eV": [0.0, 0.07], "correction_for_the_hole's_images_already_included_eV": -0.13}}, {"line": "Cu 2p3/2", "atom": "Cu7", "which_is": "surface Cu bonded to 9 Cu, and to C of the species", "atoms_like_it_with_itself": 3, "bond_lengths_ang": {"Cu": "2.50 to 2.55", "species C": [2.21]}, "height_over_the_clean_face's_outermost_heavy_atom_ang": 0.1, "binding_energy_eV": {"r²SCAN": 932.62, "RPBE": 932.64, "PBEsol": 932.65}, "shifts": [{"from": "the substrate's own line", "eV": {"r²SCAN": -0.18, "RPBE": -0.17, "PBEsol": -0.17}, "initial-state_part_in_r²SCAN_eV": -0.19, "final-state_part_in_r²SCAN_eV": 0.01}], "in_r²SCAN": {"bader_charge_without_and_with_the_hole_e": [0.12, 0.62], "correction_for_the_hole's_images_already_included_eV": 0.0}}, {"line": "Cu 2p3/2", "atom": "Cu8", "which_is": "surface Cu bonded to 9 Cu, and to Al of the species", "atoms_like_it_with_itself": 1, "bond_lengths_ang": {"Cu": "2.48 to 2.56", "species Al": [2.92]}, "height_over_the_clean_face's_outermost_heavy_atom_ang": 0.1, "binding_energy_eV": {"r²SCAN": 932.56, "RPBE": 932.58, "PBEsol": 932.57}, "shifts": [{"from": "the substrate's own line", "eV": {"r²SCAN": -0.24, "RPBE": -0.23, "PBEsol": -0.24}, "initial-state_part_in_r²SCAN_eV": -0.29, "final-state_part_in_r²SCAN_eV": 0.05}], "in_r²SCAN": {"bader_charge_without_and_with_the_hole_e": [-0.04, 0.45], "correction_for_the_hole's_images_already_included_eV": 0.0}}, {"line": "Cu 2p3/2", "atom": "Cu9", "which_is": "surface Cu bonded to 9 Cu, and to Al of the species", "atoms_like_it_with_itself": 2, "bond_lengths_ang": {"Cu": "2.47 to 2.57", "species Al": [2.46]}, "height_over_the_clean_face's_outermost_heavy_atom_ang": 0.0, "binding_energy_eV": {"r²SCAN": 932.95, "RPBE": 932.95, "PBEsol": 932.95}, "shifts": [{"from": "the substrate's own line", "eV": {"r²SCAN": 0.14, "RPBE": 0.14, "PBEsol": 0.14}, "initial-state_part_in_r²SCAN_eV": 0.16, "final-state_part_in_r²SCAN_eV": -0.02}], "in_r²SCAN": {"bader_charge_without_and_with_the_hole_e": [-0.35, 0.16], "range_of_the_like_atoms'_initial-state_shifts_from_this_one_eV": [0.0, 0.05], "correction_for_the_hole's_images_already_included_eV": 0.0}}, {"line": "Cu 2p3/2", "atom": "Cu10", "which_is": "surface Cu bonded to 9 Cu, and to O of the species", "atoms_like_it_with_itself": 1, "bond_lengths_ang": {"Cu": "2.53 to 2.62", "species O": [2.15]}, "height_over_the_clean_face's_outermost_heavy_atom_ang": 0.2, "binding_energy_eV": {"r²SCAN": 932.4, "RPBE": 932.4, "PBEsol": 932.41}, "shifts": [{"from": "the substrate's own line", "eV": {"r²SCAN": -0.4, "RPBE": -0.41, "PBEsol": -0.4}, "initial-state_part_in_r²SCAN_eV": -0.42, "final-state_part_in_r²SCAN_eV": 0.02}], "in_r²SCAN": {"bader_charge_without_and_with_the_hole_e": [0.18, 0.68], "correction_for_the_hole's_images_already_included_eV": 0.0}}], "agreement_of_the_functionals": {"shifts_whose_sign_they_agree_on": 10, "shifts_whose_sign_they_disagree_on": 0, "their_mean_span": "0.13 eV, or 18% of the shifts' mean size"}, "clean_face's_top_atoms'_binding_energies_in_r²SCAN_eV": ["Cu bonded to 9 Cu, 0.0 Å deep: 932.48", "Cu bonded to 12 Cu, 2.0 Å deep: 932.77"], "structure": {"about": "In Å, with z along the outward normal. The atoms with lines are numbered, and the rest of the species and the slab's nearest atoms follow.", "cell_ang": [[10.07, 0.0, 0.0], [-5.035, 8.721, 0.0], [0.0, 0.0, 21.0]], "atoms": ["Al1 0.00 0.00 0.00", "O2 1.51 -0.90 0.23", "C3 0.66 -4.67 -0.29", "C4 2.37 -0.90 1.37", "C5 -0.83 0.58 1.67", "C6 3.22 -2.16 1.37", "Cu7 1.91 -5.41 -1.96", "Cu8 -1.83 1.11 -1.98", "Cu9 0.64 1.16 -2.08", "Cu10 1.92 -1.04 -1.88", "H 0.66 -3.65 0.12", "H 1.54 -5.17 0.13", "H -0.21 -5.18 0.14", "H -1.78 1.09 1.48", "H -0.18 1.28 2.21", "H -1.02 -0.26 2.34", "C 3.22 0.36 1.39", "H 3.84 0.40 2.28", "H 2.59 1.25 1.36", "H 3.88 0.38 0.51", "H 1.73 -0.91 2.26", "H 2.60 -3.05 1.36", "H 3.86 -2.17 0.48", "H 3.87 -2.19 2.25", "Cu 0.64 -3.26 -1.98", "Cu -0.59 -5.40 -1.97", "Cu -0.65 -1.06 -2.09", "Cu 1.91 1.86 -4.08", "Cu -0.61 1.86 -4.09", "Cu -0.60 3.31 -2.03", "Cu 0.67 -0.33 -4.07", "Cu 1.91 3.31 -2.03", "Cu 1.93 -6.85 -4.03", "Cu -3.12 -1.05 -2.02", "Cu 4.45 -1.05 -2.05", "Cu -4.37 1.10 -2.05", "Cu 3.16 -4.69 -4.05", "Cu 3.18 1.15 -2.05", "Cu 3.22 -3.22 -2.06", "Cu 0.66 -4.68 -4.07", "Cu -1.87 -0.31 -4.10", "Cu 1.90 -2.49 -4.01", "Cu 3.16 -0.33 -4.04", "Cu 5.70 -3.24 -2.03", "Cu 8.17 -3.22 -2.04", "Cu 0.66 4.04 -4.07", "Cu 4.44 1.87 -4.06"]}, "run_times": ["the ground state of a slab in VASP, in PBEsol and then RPBE and then r²SCAN (84 atoms): 2,072 s on 16 vCPUs (Intel Xeon).", "a core hole of a slab in VASP, in PBEsol and then RPBE and then r²SCAN, 10 runs (84 atoms): 1,284 to 2,503 s each on 16 vCPUs (AMD EPYC, Intel Xeon)."]}